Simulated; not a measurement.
{"formula": "C6H10N4", "space_group": "P2_1/c", "property": "electric field gradients and quadrupole couplings", "method": {"name": "r²SCAN+rVV10", "program": "dft", "known_error": "In our tests on 74 crystals, 83 quadrupole couplings of various elements lay typically 10% from the measured ones, and within 25% four times in five, though small ones can be far off."}, "notes": ["The gradients are for atoms at rest. Vzz is the tensor's principal value of largest size. A coupling is the size of eQVzz/h, for the isotope's tabulated quadrupole moment Q (Stone, IAEA, INDC(NDS)-0833, 2021). A site's number counts its element's sites in the structure's order.", "Our tests had no ²H, and no ¹⁴N in a molecule. Where water or a CH₃, NH₃ or NH₄ group turns, a measured coupling is an average, and can be far smaller.", "The remaining notes are on the crystal's structure and ground state.", "In a crystal of molecules, the gap in r²SCAN+rVV10 was typically 35 to 45% narrower than by G₀W₀ in our tests."], "structure": {"cell": {"a": 7.693, "b": 5.4, "c": 7.355, "beta": 101.14}, "sites": [["C", "4e", 0.0021, 0.2166, 0.0988], ["C", "4e", 0.1599, 0.6192, 0.4891], ["C", "4e", 0.1621, 0.1013, 0.0901], ["H", "4e", 0.0039, 0.1126, 0.6767], ["H", "4e", 0.3046, 0.5998, 0.908], ["H", "4e", 0.3123, 0.1299, 0.7349], ["H", "4e", 0.408, 0.7479, 0.5926], ["H", "4e", 0.4259, 0.1809, 0.1218], ["N", "4e", 0.3218, 0.7307, 0.4697], ["N", "4e", 0.3239, 0.1934, 0.1915]], "relaxed_in": "r²SCAN+rVV10", "starting_structure": "a measured one from the Crystallography Open Database"}, "values": {"sites": {"C1": {"Vzz_1e21_V_per_m2": 1.49, "asymmetry": 0.11}, "C2": {"Vzz_1e21_V_per_m2": -2.2, "asymmetry": 0.26}, "C3": {"Vzz_1e21_V_per_m2": -2.23, "asymmetry": 0.25}, "H1": {"Vzz_1e21_V_per_m2": 2.8, "asymmetry": 0.11, "isotope": "2H", "quadrupole_coupling_size_MHz": 0.193, "highest_NQR_line_MHz": 0.15}, "H2": {"Vzz_1e21_V_per_m2": 3.36, "asymmetry": 0.16, "isotope": "2H", "quadrupole_coupling_size_MHz": 0.232, "highest_NQR_line_MHz": 0.183}, "H3": {"Vzz_1e21_V_per_m2": 3.55, "asymmetry": 0.16, "isotope": "2H", "quadrupole_coupling_size_MHz": 0.246, "highest_NQR_line_MHz": 0.194}, "H4": {"Vzz_1e21_V_per_m2": 3.57, "asymmetry": 0.14, "isotope": "2H", "quadrupole_coupling_size_MHz": 0.247, "highest_NQR_line_MHz": 0.194}, "H5": {"Vzz_1e21_V_per_m2": 3.34, "asymmetry": 0.16, "isotope": "2H", "quadrupole_coupling_size_MHz": 0.231, "highest_NQR_line_MHz": 0.182}, "N1": {"Vzz_1e21_V_per_m2": -8.4, "asymmetry": 0.24, "Vzz_axis": "at 69° to the line to its nearest atom, an H", "isotope": "14N", "quadrupole_coupling_size_MHz": 4.15, "highest_NQR_line_MHz": 3.37}, "N2": {"Vzz_1e21_V_per_m2": -8.45, "asymmetry": 0.25, "Vzz_axis": "at 72° to the line to its nearest atom, an H", "isotope": "14N", "quadrupole_coupling_size_MHz": 4.18, "highest_NQR_line_MHz": 3.39}}}, "ground_state": {"method": "r²SCAN+rVV10", "program": "dft", "energy_above_hull_meV_per_atom": 104, "magnetic_order": "none"}, "notes_on_the_results": {"notes": ["By Löwdin's projections, N1's p orbital along the axis of Vzz holds 1.72 electrons, and the two across it 1.26 each on average; N2's p orbital along the axis of Vzz holds 1.73 electrons, and the two across it 1.26 each on average. These counts move charge from anions to cations, so they compare only between sites with like neighbours, and to about 0.03 electron. In our tests such counts followed large changes of a gradient, but not always those of about 10%."]}, "run_times": {"this_property": ["r²SCAN+rVV10 single point with electric field gradients (40 atoms, 128 k-points): 9 s on 16 vCPUs (Intel Xeon).", "r²SCAN+rVV10 single point (40 atoms, 128 k-points): 7 s on 16 vCPUs (AMD EPYC).", "Together these used 4.3 vCPU-minutes."]}}